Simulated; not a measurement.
{"formula": "CdZn3Se4", "space_group": "P-43m", "property": "point defect", "of": {"defect": "Zn vacancy"}, "method": {"name": "r²SCAN supercell at one k-point, searched from several starting structures in PBEsol, corrected for its size, and set against HSE06's band edges", "program": "VASP 6.6.1, with our DFT code for the band edges and the permittivity, and pydefect 0.10.1 for the correction", "known_error": "This sort of defect wasn't checked systematically, but donors' levels deeper than 0.1 eV were 0.4 eV from measured ones on average, and anion vacancies' 0.6 eV, and localised holes were up to 0.8 eV too deep; formation energies were 0.5 eV off for Schottky and Frenkel pairs, nearly all in halides, and a like calculation of neutral oxygen vacancies was 0.8 eV off."}, "notes": ["At a charge of 0 or above, the vacancy's holes can bond the anions around it in many ways. So further starting structures brought those anions together, or moved one towards the empty site. The most promising new structures, if any, were also relaxed in r²SCAN, and count where it finds them clearly lower. A still lower one isn't ruled out.", "The remaining notes are on the crystal's structure and ground state.", "The gap in r²SCAN is typically 20 to 30% too narrow, by our tests."], "caution": "Some of these results are doubtful; see the notes after them.", "structure": {"cell": {"a": 5.783}, "sites": [["Cd", "1a", 0, 0, 0], ["Zn", "3c", 0, 0.5, 0.5], ["Se", "4e", 0.2615, 0.2615, 0.2615]], "relaxed_in": "r²SCAN", "starting_structure": "a calculated one from the Materials Project"}, "values": {"host_band_gap_eV": 2.1, "stable_charges": [2, -1, -2], "transition_levels": [{"charges": "+2/-1", "above_valence_band_eV": null, "below_conduction_band_eV": null}, {"charges": "-1/-2", "above_valence_band_eV": 0.94, "below_conduction_band_eV": 1.15, "kind": "hole localised at the defect"}], "formation_energy_with_fermi_level_at_valence_band_top_eV": {"+2": 1.55, "0": 2.27, "-1": 2.45, "-2": 3.4}, "formation_energy_with_fermi_level_in_mid_gap_eV": 1.3, "growth_for_these_energies": {"favours_the_defect": "most", "chemical_potentials_from_elements_at_0_K_eV": {"Zn": -1.7}, "in_equilibrium_with": ["the phases into which the crystal would decompose, in its place", "elemental Se", "solid ZnSe from the Materials Project"]}, "opposite_growth": {"chemical_potentials_from_elements_at_0_K_eV": {"Zn": -0.17}, "in_equilibrium_with": ["the phases into which the crystal would decompose, in its place", "elemental Cd", "solid CdSe from the Materials Project", "solid ZnSe from the Materials Project"], "adds_to_formation_energy_eV": 1.53}, "unpaired_electrons": {"+2": 0, "-1": 1, "-2": 0}, "capture_of_a_carrier": {"charge_before": -1, "captures": "electron", "zero_phonon_line_eV": 1.15, "relaxation_energy_eV": 0.45, "mean_phonon_energy_meV": 16, "huang_rhys_factor": 27.9, "classical_barrier_to_nonradiative_capture_eV": 0.27, "emission_peak_if_radiative_eV": 0.7, "emission_width_at_300_K_eV": 0.36}}, "ground_state": {"method": "r²SCAN", "program": "our DFT code", "energy_above_hull_meV_per_atom": 14, "magnetic_order": "none"}, "notes_on_the_results": {"notes": ["Charges from +4 to −2 were calculated, in a supercell of 48 atoms whose images lie 10.0 Å apart. There, at one mean-value k-point, away from Γ, VASP relaxed 32 defect structures with PBEsol, and then, with r²SCAN, the best at each charge that the defect held. A relaxation stops, often at its first step in the second functional, once it is predicted to gain under 4 meV more in the first or 8 meV in the second, and that gain is counted. One that runs out of steps may have up to 50 meV left. The size correction (after Kumagai and Oba) uses a static permittivity of 9.7.", "Aligned by the mean electrostatic potential, HSE06's valence-band top lies 0.32 eV below r²SCAN's, and its conduction-band bottom 0.21 eV above r²SCAN's, whose gap is 1.57 eV with the supercell's settings. Unless it is said below, a deep level stays put while those edges move, so its depth changes by that edge's shift.", "The level (+2/−1) isn't settled, since if the localised hole comes out too deep, it comes out too near the valence band. The crossing (+2/−2) doesn't depend on that, and lies 0.46 eV above the valence-band top. At the level (−1/−2) the hole is localised on a single Se (one with 1 Cd and 2 Zn neighbours). Its energy is taken from the orbital that it empties, in the distorted cell with that orbital filled, since r²SCAN would spread it out, and moves with the valence-band top from r²SCAN to HSE06.", "At a charge of −2, its 4 nearest Se (at first 2.47 Å away) move about 0.1 Å inwards. At a charge of +2, one Se atom nearby moves 3.1 Å, into the empty site, and then has 3 Se at 2.51 to 2.70 Å. At a charge of −1 the defect has the localised hole. 62% of its orbital is on one Se, with 6% on another Se nearby. The first Se's 2 bonds to Zn, of 2.40 Å, lengthen by 0.08 Å, and its bond to Cd, of 2.56 Å, lengthens by 0.09 Å. The Se moves 0.35 Å relative to those neighbours.", "At a charge of 0 it or the atoms near it can rearrange, but the best such structure that was found misses being stable by 0.12 eV where it comes nearest: its 4 nearest Se (at first 2.47 Å away) move by 0.1 to 0.6 Å inwards, and two Se have formed a bond of 2.41 Å.", "These energies put the crystal 14 meV per atom above its competing phases of other formulas, which is within the functional's error, so it is taken as level with them, which narrows the chemical potentials' range or fixes them.", "At a charge of −1 the defect can capture an electron from the conduction-band bottom, which frees 1.15 eV. The atoms then move, by 5.1 amu^½ Å in mass-weighted distance, and give 0.45 eV to phonons, so the emission peaks at 0.70 eV. Of that relaxation, 0.13 eV is the correction for the cell's size, mostly for the ions' polarisation beyond it. The motion and its forces are only those within the cell. By the forces that set off that motion, the phonons' mean energy is 16 meV, and so the Huang–Rhys factor is 28. That makes the band 0.20 eV wide at half its height in the cold, and 0.36 eV at 300 K. The two states' parabolas cross 0.27 eV up, which is the classical barrier to capture without light. Any error in HSE06's gap passes into these energies. Stiff modes rule the phonons' mean energy, so the Huang–Rhys factor is a lower bound. In our tests in GaN, this method's emission peaks were 0.15 to 0.9 eV too low.", "These numbers aren't settled, and are only for information. Counted from the valence-band top, the runs put the level (+2/−1) at 0.30 eV.", "With the Fermi level less than 0.40 eV below the conduction-band bottom its energy is below zero, so it would form until it had pushed the Fermi level back.", "At a charge of +2 it has in effect become Se on Zn's site beside a vacancy of Se. No barrier to that change was calculated, so a plain vacancy may persist, with other levels. Only the nearest neighbours are listed, so longer bonds may be left out.", "The remaining notes are on the crystal's structure and ground state.", "Learned potentials relaxed some other structures of this formula and put them higher, and DFT didn't calculate them, so one may still be lower."]}, "run_times": {"this_property": ["Our DFT code, r²SCAN single point (8 atoms, 54 k-points): 6 s on 4 vCPUs (Intel Xeon).", "Our DFT code, HSE06 single point (8 atoms, 54 k-points): 16 s on 16 vCPUs (Intel Xeon).", "Our DFT code, r²SCAN single point with band energies (8 atoms, 5×5×5 k-mesh, bands at 4 k-points): 6 s on 4 vCPUs (Intel Xeon).", "Our DFT code, r²SCAN DFPT Γ-point phonons, permittivity and Born charges with their ground state (8 atoms, 5×5×5 k-mesh, 7×7×7 k-mesh for the density and further k-points of its own for the field's response): 54 s on 16 vCPUs (Intel Xeon).", "pydefect, finite-size charge corrections, 38 runs: 2 to 4 s each on 4 vCPUs, summing to 84 s.", "Its runs, timed or not, include those on the perfect crystal, and any on an element, but not those behind its hull of competing phases."]}}